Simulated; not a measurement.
{"formula": "Ni2PdO4", "space_group": "Cmmm", "property": "Bader charges", "method": {"name": "r²SCAN+U (U = 2.4 eV on Ni), with Bader's analysis of the density", "program": "our DFT code", "known_error": "In our tests on over 100 crystals, our DFT code's and VASP's mean charges of an element differed by 0.01 e in the median, and by about 0.3 e at most, in perchlorates, where our DFT code's match a calculation with all the electrons."}, "notes": ["Sites are numbered by element in the order of the structure's list, and are given only where an element's atoms differ by 0.05 e or more.", "A Bader charge is not an oxidation state: in a salt it's usually smaller, and in an alloy it also counts how the atoms share the space.", "Our own script averages the atoms' charges, and gives any maximum of the density on a bond between two like atoms of a non-metal or metalloid to those atoms.", "The remaining notes are on the crystal's structure and ground state.", "In our tests on oxides of divalent Mn or Ni, the gap in r²SCAN with a U was mostly too narrow, by up to 1.8 eV.", "r²SCAN+U can choose the wrong magnetic order, or give one to a crystal that really has none."], "structure": {"cell": {"a": 5.885, "b": 8.462, "c": 2.998}, "sites": [["Ni", "4e", 0.25, 0.25, 0], ["Pd", "2c", 0.5, 0, 0.5], ["O", "4g", 0.2756, 0, 0], ["O", "4j", 0, 0.2643, 0.5]], "relaxed_in": "r²SCAN+U (U = 2.4 eV on Ni)", "starting_structure": "a calculated one from the Alexandria database"}, "values": {"mean_charges_e": {"Ni": 1.33, "Pd": 1.44, "O": -1.03}, "charges_of_unlike_sites_e": {"O1": -0.93, "O2": -1.12}, "mean_basin_volumes_Å3": {"Ni": 8.9, "Pd": 10.3, "O": 11.6}}, "ground_state": {"method": "r²SCAN+U", "program": "our DFT code", "energy_above_hull_meV_per_atom": 13, "magnetic_order": "antiferromagnetic"}, "run_times": {"this_property": ["Our DFT code, r²SCAN+U single point with Bader charges (7 atoms, 540 k-points, spin-polarised): 52 s on 4 vCPUs (AMD EPYC)."]}}